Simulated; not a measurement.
{"formula": "Zr5Fe6Al", "space_group": "Immm", "property": "magnetic ordering temperature, exchange couplings and magnons", "method": {"name": "r²SCAN linear response, with a classical Monte Carlo", "program": "The DFT code and UppASD 6.0.2"}, "notes": ["The spins are turned slightly, with all the electrons free to relax, and the energy is mapped on E = −Σ J e·e over pairs of unit vectors, so a positive J favours parallel spins.", "The Curie–Weiss temperature is much rougher than an ordering temperature, and can have the wrong sign where couplings compete.", "A coupling's neighbours are the number of such pairs that an atom of its first site has, on average.", "An element's sites are numbered as they come in the structure.", "The remaining notes are on the crystal's structure and ground state.", "r²SCAN puts the magnetic metals Cr, Fe and Co too low in energy beside many of their compounds, so one that has been made can seem unstable, most of all where that element is among its competing phases.", "r²SCAN can give a metal moments that are too large, or that the real one lacks, and can choose the wrong order."], "caution": "Some of these results are doubtful; see the notes after them.", "values": {"curie_temperature_K": 751, "mean_field_temperature_K": 1050, "curie_weiss_temperature_K": 1050, "model_keeps_the_order": true, "magnon_bandwidth_meV": 803, "spin_wave_stiffness_meV_Å2": 939, "exchange_stiffness_pJ_per_m": 15, "mean_spins_with_what_they_induce_μB": {"Fe1": 1.43, "Fe2": 1.22}, "chief_couplings": [{"pair": "Fe1–Fe1", "distance_Å": 3.11, "neighbours": 1, "J_meV": 42.4}, {"pair": "Fe1–Fe1", "distance_Å": 3.26, "neighbours": 1, "J_meV": 52.2}, {"pair": "Fe2–Fe2", "distance_Å": 3.17, "neighbours": 1, "J_meV": 46.8}, {"pair": "Fe2–Fe2", "distance_Å": 3.2, "neighbours": 1, "J_meV": 41.8}, {"pair": "Fe2–Fe2", "distance_Å": 3.26, "neighbours": 2, "J_meV": 45.5}, {"pair": "Fe2–Fe2", "distance_Å": 6.36, "neighbours": 4, "J_meV": 10.6}, {"pair": "Fe1–Fe2", "distance_Å": 3.18, "neighbours": 4, "J_meV": 48.1}, {"pair": "Fe1–Fe2", "distance_Å": 4.52, "neighbours": 4, "J_meV": -7.8}]}, "structure": {"cell": {"a": 4.498, "b": 6.372, "c": 13.695}, "sites": [["Zr", "2a", 0, 0, 0], ["Zr", "4i", 0, 0, 0.3438], ["Zr", "4j", 0.5, 0, 0.1709], ["Fe", "4h", 0, 0.2557, 0.5], ["Fe", "8l", 0, 0.2514, 0.164], ["Al", "2d", 0.5, 0, 0.5]], "relaxed_in": "r²SCAN", "starting_structure": "a guess, made by putting other elements into a known structure and scaling its cell"}, "ground_state": {"method": "r²SCAN", "program": "dft", "energy_above_hull_meV_per_atom": 196, "magnetic_order": "ferrimagnetic", "kind_of_order_is_decided_in_this_method": false}, "notes_on_the_results": {"notes": ["In this calculation it is a metal. The moments on Zr1 (0.78 μB), Zr2 (0.82 μB), Zr3 (0.90 μB) and Al (0.17 μB) count as induced, and not as spins. Induced moments are by Hirshfeld's partitioning.", "All of one atom's couplings add up to: Fe1 +288, Fe2 +261 meV. The model fades them out between 12 and 24 Å, and each sum is of the faded ones, though the chief couplings are given whole.", "In the model this order is stable against every small turn, so no spiral, canting or other order lies lower.", "Couplings that oppose this order cancel 32% of those that favour it. The Monte Carlo's figure is sensitive to errors in that share.", "The magnons are from linear spin-wave theory without anisotropy. The higher magnons would be broadened by the electrons' spin flips.", "The response is on a k-mesh of 576 points, with a smearing of 0.1 eV.", "A metal's distant couplings converge slowly. In our test on 142 metals of up to 16 atoms, by the force theorem, a k-mesh 1.5 times as fine, with the couplings faded out by 36 Å, changed the mean-field temperature by a median 1%. It changed those stiffnesses and magnon speeds that we would give as values by a median 3%, and one in ten by over 14%, and it reversed the order's stability against small turns in 9 of the metals.", "The remaining notes are on the crystal's structure and ground state.", "The magnetic order is undecided, since the lowest states are too close to rank with confidence."]}, "run_times": {"this_property": ["r²SCAN single point (12 atoms, 72 k-points, spin-polarised, light settings): 13 s on 4 vCPUs (Intel Xeon).", "r²SCAN single point with exchange couplings (12 atoms, 576 k-points, spin-polarised): 5.5 min on 16 vCPUs (Intel Xeon).", "UppASD, classical Heisenberg Monte Carlo temperature scan with the model's ground state and spin waves (6 spins and 5,334 couplings per cell, supercells of some thousands of spins): 6.5 min on 4 vCPUs (Intel Xeon).", "Together these used 1.9 vCPU-hours."]}}